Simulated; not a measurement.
{"formula": "BiSF", "space_group": "P6_3/mmc", "property": "effective masses", "method": {"name": "r²SCAN without spin–orbit coupling or phonons, as the bare bands' conductivity masses, averaged over each edge's carriers at 300 K", "program": "The DFT code and BoltzTraP2 26.3.1", "known_error": "Without spin–orbit coupling, masses in compounds of Tl, Pb, Bi, Po or At can be far off, and in our tests on two lead chalcogenides were about four times the measured ones or more."}, "notes": ["A carrier's mass is the harmonic mean over directions.", "The distance to the next band is the least at one k-point, among the states within 0.1 eV of the edge.", "Spin–orbit coupling on its heavy atoms can change the masses markedly.", "The remaining notes are on the crystal's structure and ground state.", "Without spin–orbit coupling, the gap in r²SCAN of a compound of Pb, Bi or Po can be far wider than the real one, as it is in PbTe and Bi₂Te₃.", "With spin–orbit coupling a gap in r²SCAN is usually too narrow, so it needn't be nearer the real one than the gap without."], "structure": {"cell": {"a": 4.189, "c": 17.133}, "sites": [["Bi", "2a", 0, 0, 0], ["Bi", "2c", "1/3", "2/3", 0.25], ["S", "4f", "1/3", "2/3", 0.0865], ["F", "2b", 0, 0, 0.25], ["F", "2d", "1/3", "2/3", 0.75]], "relaxed_in": "r²SCAN", "starting_structure": "a calculated one, made by putting other elements into a structure from the Materials Project or the Crystallography Open Database and relaxing it with the learned potential PET-OMat"}, "values": {"electron_mass_mₑ": 0.34, "electron_masses_by_direction_mₑ": {"in the ab plane": 0.23, "along c": 7.5}, "electron_density_of_states_mass_mₑ": 0.62, "effective_density_of_conduction_states_at_300_K_per_cm3": 1.2e+19, "conduction_bottom_at": "Γ", "distance_to_the_next_conduction_band_eV": 0.0, "hole_mass_mₑ": 1.3, "hole_masses_by_direction_mₑ": {"in the ab plane": 1.0, "along c": 2.5}, "hole_density_of_states_mass_mₑ": 2.0, "effective_density_of_valence_states_at_300_K_per_cm3": 7e+19, "valence_top_at": "K", "distance_to_the_next_valence_band_eV": 0.0}, "ground_state": {"method": "r²SCAN", "program": "dft", "energy_above_hull_meV_per_atom": 37, "magnetic_order": "none"}, "run_times": {"this_property": ["r²SCAN single point with band energies (12 atoms, 72 k-points, bands at 28 k-points): 32 s on 4 vCPUs (Intel Xeon).", "r²SCAN single point with band energies, 4 runs (12 atoms, 72 k-points): from 9 s (bands at 161 k-points) to 14 s (bands at 128 k-points) on 16 vCPUs (AMD EPYC), summing to 47 s.", "BoltzTraP2, band interpolation and Boltzmann transport (12 atoms, 5 bands, 277 irreducible k-points): 5 s on 4 vCPUs (AMD EPYC).", "Together these used 15 vCPU-minutes."]}}